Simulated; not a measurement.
{"formula": "YbNi2H6", "space_group": "P6/mmm", "property": "magnetic ground state among collinear orders", "method": {"name": "r²SCAN", "program": "dft", "known_error": "On compounds of Ce, Yb and the actinides in our tests, it told rightly whether a magnet has a net moment or is an antiferromagnet in 29 of 41, and gave moments to 30 of 43 that have no magnetic order. Its competing phases and elements may have used any of our builds. Put on one zero, their energies agreed within 0.13 meV per atom in nine of ten, but about one magnetic run in fifty ended in another state."}, "notes": ["The moments are spins alone, and a site's is that within a sphere whose radius is about 0.4 of its atom's shortest bond.", "The values with spin–orbit coupling rest on a further run, with no atom moved and the spins started along c. All the others leave it out.", "r²SCAN binds trivalent Yb too weakly, by about 0.6 eV for each Yb atom beyond its usual error, and divalent YbCl₂ by 0.4, in our tests against measurement. It also puts Yb's filled 4f levels too high, which narrows the gap of a compound of divalent Yb or closes it."], "caution": "Some of these results are doubtful; see the notes after them.", "values": {"magnetic_order": "antiferromagnetic", "net_moment_μB_per_formula_unit": 0.0, "site_moments_μB": {"Yb": [0.33, -0.33]}, "with_spin_orbit": {"sizes_of_spin_moments_μB": {"Yb": 0.24}}, "without_it_on_the_same_k_points": {"sizes_of_spin_moments_μB": {"Yb": 0.33}}}, "structure": {"cell": {"a": 4.359, "c": 4.114}, "sites": [["Yb", "1a", 0, 0, 0], ["Ni", "2d", "1/3", "2/3", 0.5], ["H", "6i", 0.5, 0, 0.2545]], "relaxed_in": "r²SCAN", "starting_structure": "a guess, made by putting other elements into another crystal's structure, and relaxing or resizing it with learned potentials"}, "ground_state": {"method": "r²SCAN", "program": "dft", "energy_above_hull_meV_per_atom": 0}, "notes_on_the_results": {"notes": ["By their coarse meshes of k-points, the list's energies can be several meV off.", "Spins are parallel out to 4.11 Å, and opposed in 2/3 of the Yb–Yb pairs at 4.36 Å and in 2/3 at 5.99 Å. The spins form alternating (100) layers, 3.8 Å apart. DFT often gives a metal weak moments that the real one lacks, so this one's may not be real.", "This is the lowest state found from eight collinear starts. The list's distances and energies, per Yb, are from rougher runs with fewer k-points, on the structure relaxed from parallel spins. With the two compared states relaxed and with the full k-points, this state lies 17.3 meV per Yb below parallel spins. The list leaves out the state without moments, which lies at +0.3.", "Spin–orbit coupling takes the ground state's density of states at the Fermi level from 0.47 to 0.58 per eV per atom."]}}